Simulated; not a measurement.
{"what": "the N 1s, Si 2p and O 1s XPS lines at a defect", "defect": "a vacancy of O", "passivant": "N", "place": "0.3 Å into the Si₀.₅Ge₀.₅ from interface 1, strained Si₀.₅Ge₀.₅(001) under SiO₂", "stack": "SiO₂ on strained Si₀.₅Ge₀.₅(001)", "model": "The clean cell has 208 atoms and is 10.9 × 10.9 Å in the plane. It repeats 18 Å of Si₀.₅Ge₀.₅ and 12 Å of amorphous SiO₂, with no vacuum. In the plane the Si₀.₅Ge₀.₅ has r²SCAN's lattice constant of Si (a = 5.444 Å). The alloy is ordered, but its atoms that bond to the film's anions are all Si, and so are those that bear H. Its band edges are those of a 16-atom cell, which in r²SCAN lay within 0.06 eV (about 10% of the gap) of the mean of six random 64-atom ones. The film is one small, fully bonded network of about 2.2 g/cm³, which stands in for the glass. The channel's atoms with one, two and three bonds to O number 2, 5 and 2 at interface 1, and 2, 5 and 0 at interface 2. The cell has the bonds of a model of SiO₂ on Si(001). That is one of 48 networks that were annealed by switching bonds under a model of springs, with six H atoms on chosen sorts of site. The learned potential PET-MAD relaxed the lowest, and r²SCAN chose among eight for a low energy, a clean gap, a small field in the channel and a usual density. The cell was aged until 47 anneals and pushes with PET-MAD proposed nothing that r²SCAN put 0.01 eV lower. r²SCAN then relaxed its atoms and its period. A real interface has many local structures, and this is only one. The disorder of so small a cell leaves a built-in field of about 0.5 V/nm in the film, in HSE06, which shifts its levels with depth.", "method": "XPS binding energies by ΔSCF in VASP 6.6.1, with plane waves to 420 eV and PAW potentials, in the screened hybrid HSE06, the meta-GGA r²SCAN and the GGA PBEsol, each self-consistent. A binding energy is the total energy with one core electron taken from one atom, less the ground state's, with the atoms held. The valence electrons relax about the hole. The hole is spherical and has no spin, and the other core electrons are frozen, so there are no multiplets, spin–orbit splittings, satellites or widths. The structures were relaxed beforehand in our DFT code's HSE06. The runs have the one k-point (¼, ¼, ¼). The electron leaves the cell, and the hole's periodic images are removed by this study's own solution of Komsa and Pasquarello's model, with the layers' calculated optical permittivities. That leaves a lone hole at its nearest interface, with the thick layer on each side going on for ever, and with any layer of under 8.5 Å between them as it is. No layer has free carriers. The defect has the lowest form that a search found near its site, from starts that were built by rule or proposed by learned potentials. It's named as it was built, and its bonds show what it became. Only a few of the added and near atoms have a hole. Most near ones were picked for a bond to an added atom or for the largest change of their potential in our DFT code, so they aren't typical. Each charge has the spin that a search for lower electronic states found in our DFT code, and keeps it with the hole. Of the charges that stayed at the defect, those given are up to three that HSE06 has lowest as the Fermi level crosses the gap of Si₀.₅Ge₀.₅, with the one at its top, and the neutral one of a bare O vacancy. None under −4 was tried, and those over +4 only for some impurities and added protons. The defect's own images are removed by that model too, with static permittivities, and its cell is lined up with the clean stack at the far atoms. The PAW files are Ge_d_GW, H, N, O and Si_GW. VASP's warning from BRMIX comes once, as a charged cell's run starts from neutral atoms' densities, and is harmless there. Where mixing didn't settle, a run went on by direct minimisation, and any error from FEXCP is that first try's.", "known_errors": "Against measurements, this study's HSE06 values (r²SCAN's at metals) were off on average by 0.32 eV (28.4%) in 55 shifts of atoms at interfaces or defects (with the right sign in 50 of the 51 of 0.3 eV or more), 0.33 eV (12.1%) in 16 shifts between layers (with the right sign in 16 of the 16 of 0.3 eV or more) and 0.42 eV (42% of a typical shift of 1 eV) in 38 lines counted from another element's or from a metal's Fermi level. Our marks are 25% with nine right signs in ten for each of the first two groups, and 0.5 eV for the third. By those, the first misses. Without GeO₂'s values, whose miss led us to change Ge's PAW file, the first group was 0.29 eV (26.6%) off, and the first misses. 49 more measured values have no calculated one. A measured peak's assignment to a bonding is itself often inferred, and some were measured on another shell, as Ga's and Ge's 3d. Of the shifts in the first two groups, Si's 36 were 0.20 eV (10.8%) off; O's 12 were 0.50 eV (32.1%) off. As a test of the frozen core, HSE06's shifts between gas molecules were set against all-electron ΔSCF in PySCF: N 1s was, on average over 5 shifts, 0.07 eV (2%) off; Si 2p was, on average over 5 shifts, 0.26 eV (12%) too large; O 1s was, on average over 15 shifts, 0.02 eV (1%) off. In r²SCAN, a cell of twice the area moved six shifts in three clean stacks by up to 0.04 eV (4% of a shift of 1 eV), and a 4 × 4 mesh of k-points by up to 0.01. A shift between two layers includes this model's interface dipole. Its error can only be judged from the band offsets, which have the functional's own error too. In our DFT code's HSE06 its barrier for electrons from Si₀.₅Ge₀.₅ into amorphous SiO₂, as a mean over its interfaces, is 0.70 eV (23%) under one laboratory's measurement. Over this study's defects the size checks average 0.02, 0.03 and 0.07 eV at charges 0, ±1 and ±2 (about 9, 3 and 6% of the initial-state changes), though far-reaching forms have none. At ±3 and ±4, where few have one, the correction for the defect's images averages 0.4 eV (25%). No higher charge has one, so those are the least sure. ", "notes": ["With the defect in charge −1, Si98 lies 1.4 Å from its own site in the clean stack; 4 bonds beyond the defect's own atoms have formed or broken, so the changes include a rearrangement of the stack."], "conventions": "A shift is positive where the binding energy is higher, and counts from a layer's mean line in the clean stack: Si 2p from that of the Si₀.₅Ge₀.₅ and O 1s from that of the amorphous SiO₂. A mean line is that of the layer's regular inner atoms, with their mean initial state and the mean screening of up to three of them. A shift's initial-state part is that of the core's Kohn–Sham level in the ground state, and its final-state part is the rest, which comes from how the hole is screened. Each binding energy is calculated as a difference from the same line in a gas, and put on an absolute scale by the measured N 1s at 405.56 eV in NH₃ (as given in Huang, J. Chem. Theory Comput., 20, 7990, 2024), Si 2p at 107.3 eV in SiH₄ (as given in Ozaki, arXiv:1607.05544, 2016) and O 1s at 539.9 eV in H₂O (as given in Huang, J. Chem. Theory Comput., 20, 7990, 2024). A shift uses no measured value. The valence edge of Si₀.₅Ge₀.₅ is its bulk's, at the layer's middle in the clean stack, in each functional's own bands, and a crystal's includes spin–orbit coupling. Its distance from this cell's last filled level is our DFT code's, with r²SCAN's for PBEsol. A measurement from the Fermi level is higher by that level's height over the edge. An IAO charge is an atom's charge in our DFT code's intrinsic atomic orbitals, in HSE06, without the hole. Atoms keep their numbers in the clean stack. A depth counts from the plane that divides two layers, which an interface's own atoms can lie on either side of. Both interfaces are strained Si₀.₅Ge₀.₅(001) under SiO₂. Added atoms follow the last. A change is an atom's binding energy with the defect, less its own in the clean stack. Places in Å count from the defect's centre, with z across the layers.", "mean_lines_of_the_clean_stack": [{"line": "Si 2p", "layer": "Si₀.₅Ge₀.₅", "inner_atoms": 36, "of_which_a_hole_counts_in_the_mean": 1, "shift_eV": "the zero", "Si 2p binding energy from the valence edge of Si₀.₅Ge₀.₅, eV": {"HSE06": 99.67, "r²SCAN": 99.78, "PBEsol": 100.07}, "standard_deviation_of_their_initial_state_shifts_in_PBEsol_eV": 0.07, "slope_of_the_layer's_initial_state_shifts_along_z_in_PBEsol_eV_per_nm": -0.03, "part of the line that is screening by the other layers, in the continuum model, eV": 0.02}, {"line": "Si 2p", "layer": "amorphous SiO₂", "inner_atoms": 17, "of_which_a_hole_counts_in_the_mean": 3, "shift_eV": {"HSE06": 4.2, "r²SCAN": 4.3, "PBEsol": 3.9}, "Si 2p binding energy from the valence edge of Si₀.₅Ge₀.₅, eV": {"HSE06": 103.86, "r²SCAN": 104.08, "PBEsol": 103.98}, "standard_deviation_of_their_initial_state_shifts_in_PBEsol_eV": 0.23, "slope_of_the_layer's_initial_state_shifts_along_z_in_PBEsol_eV_per_nm": 0.69, "part of the line that is screening by the other layers, in the continuum model, eV": -0.24}, {"line": "O 1s", "layer": "amorphous SiO₂", "inner_atoms": 28, "of_which_a_hole_counts_in_the_mean": 3, "shift_eV": "the zero", "O 1s binding energy from the valence edge of Si₀.₅Ge₀.₅, eV": {"HSE06": 532.85, "r²SCAN": 533.13, "PBEsol": 533.27}, "standard_deviation_of_their_initial_state_shifts_in_PBEsol_eV": 0.15, "slope_of_the_layer's_initial_state_shifts_along_z_in_PBEsol_eV_per_nm": 0.69, "part of the line that is screening by the other layers, in the continuum model, eV": -0.24}], "the_same_atoms_in_the_clean_stack": [{"atom": "Si99", "place": "0.9 Å into the Si₀.₅Ge₀.₅ from interface 1", "bonds_angstrom": {"O190": 1.626, "O208": 1.639, "Si92": 2.344, "Ge91": 2.378}, "iao_charge": 1.11, "Si 2p shift, eV": {"HSE06": 1.77, "r²SCAN": 1.81, "PBEsol": 1.6}, "parts_of_PBEsol's_shift_eV": {"initial_state": 0.91, "final_state": 0.69}}, {"atom": "Si98", "place": "0.9 Å into the Si₀.₅Ge₀.₅ from interface 1", "bonds_angstrom": {"O203": 1.627, "O208": 1.649, "Ge95": 2.298, "Si90": 2.311}, "iao_charge": 1.08, "Si 2p shift, eV": {"HSE06": 1.45, "r²SCAN": 1.5, "PBEsol": 1.31}, "parts_of_PBEsol's_shift_eV": {"initial_state": 0.6, "final_state": 0.71}}, {"atom": "O190", "place": "0.4 Å into the amorphous SiO₂ from interface 1", "bonds_angstrom": {"Si131": 1.61, "Si99": 1.626}, "bond_angles_degrees": [149], "iao_charge": -0.9, "O 1s shift, eV": {"HSE06": -0.86, "r²SCAN": -0.86, "PBEsol": -0.85}, "parts_of_PBEsol's_shift_eV": {"initial_state": 0.03, "final_state": -0.88}}], "with_the_defect": [{"charge": "−1", "net_spin_moment_mu_B": 0, "Fermi levels at which our DFT code's HSE06 has it lowest of the charges that stayed at the defect, in eV over the valence edge of Si₀.₅Ge₀.₅ where that layer comes nearest, in a gap of 0.74 eV": [0.0, 0.74], "place": "0.1 Å into the Si₀.₅Ge₀.₅ from interface 1", "new_bonds_angstrom": {"Si90–Ge95": 2.59, "Si98–O108": 1.67, "Si98–N209": 1.63, "Si99–N209": 1.63}, "broken_bonds_angstrom": {"Si90–O108": 3.21, "Ge95–Si98": 3.35}, "atoms_with_a_hole": [{"atom": "N209", "which": "added", "place": "0.1 Å into the Si₀.₅Ge₀.₅ from interface 1", "bonds_angstrom": {"Si99": 1.63, "Si98": 1.634}, "bond_angles_degrees": [140], "iao_charge": -1.15, "N 1s binding energy from the valence edge of Si₀.₅Ge₀.₅, eV": {"HSE06": 394.76, "r²SCAN": 395.02, "PBEsol": 395.47}}, {"atom": "Si99", "which": "bonded to the added N", "place": "0.8 Å into the Si₀.₅Ge₀.₅ from interface 1", "bonds_angstrom": {"N209": 1.63, "O190": 1.641, "Ge91": 2.365, "Si92": 2.392}, "iao_charge": 1.05, "Si 2p shift, eV": {"HSE06": 0.31, "r²SCAN": 0.37, "PBEsol": 0.29}, "parts_of_PBEsol's_shift_eV": {"initial_state": -0.36, "final_state": 0.65}, "change_eV": {"HSE06": -1.47, "r²SCAN": -1.44, "PBEsol": -1.3}, "parts_of_PBEsol's_change_eV": {"initial_state": -1.27, "final_state": -0.03}}, {"atom": "Si98", "which": "bonded to the added N", "place": "0.2 Å into the Si₀.₅Ge₀.₅ from interface 1", "bonds_angstrom": {"N209": 1.634, "O203": 1.648, "O108": 1.666, "Si90": 2.29}, "iao_charge": 1.39, "Si 2p shift, eV": {"HSE06": 0.97, "r²SCAN": 1.07, "PBEsol": 0.91}, "parts_of_PBEsol's_shift_eV": {"initial_state": -0.13, "final_state": 1.04}, "change_eV": {"HSE06": -0.49, "r²SCAN": -0.43, "PBEsol": -0.4}, "parts_of_PBEsol's_change_eV": {"initial_state": -0.73, "final_state": 0.33}}, {"atom": "O190", "which": "2.7 Å from the defect's centre", "place": "0.3 Å into the amorphous SiO₂ from interface 1", "bonds_angstrom": {"Si131": 1.592, "Si99": 1.641}, "bond_angles_degrees": [155], "iao_charge": -0.92, "O 1s shift, eV": {"HSE06": -1.65, "r²SCAN": -1.63, "PBEsol": -1.53}, "parts_of_PBEsol's_shift_eV": {"initial_state": -0.64, "final_state": -0.89}, "change_eV": {"HSE06": -0.79, "r²SCAN": -0.77, "PBEsol": -0.68}, "parts_of_PBEsol's_change_eV": {"initial_state": -0.67, "final_state": -0.01}}], "near_atoms_angstrom": {"N209": [0.0, 0.0, 0.0], "Si99": [-1.04, 1.05, -0.68], "Si98": [0.45, -1.57, -0.11], "O203": [1.93, -1.79, 0.57], "O190": [-1.95, 1.88, 0.41], "O108": [-0.63, -2.71, 0.45], "Si90": [0.78, -1.99, -2.34], "O200": [1.83, 2.0, 1.86], "Ge91": [-2.52, -0.03, -2.17], "Si92": [0.0, 2.64, -2.14], "Ge95": [2.64, -0.18, -2.22], "Si97": [-1.98, -3.34, -0.2], "Si105": [2.45, 3.01, 0.71], "Si81": [-1.07, -1.23, -3.61], "O166": [-1.3, -0.65, 3.8], "Si102": [-3.55, -1.78, -0.97], "Ge84": [1.43, 1.4, -3.6]}, "PBEsol's initial-state changes of the near atoms' lines, with no hole, eV": {"Si99 2p": -1.27, "Si98 2p": -0.73, "O203 1s": -0.56, "O190 1s": -0.67, "O108 1s": -0.45, "Si90 2p": -0.91, "O200 1s": -0.33, "Ge91 2p": -0.48, "Si92 2p": -0.37, "Ge95 2p": -0.08, "Si97 2p": -0.14, "Si105 2p": -0.22, "Si81 2p": -0.27, "O166 1s": -0.24, "Si102 2p": -0.3, "Ge84 2p": -0.38}}], "agreement_of_the_functionals_on_the_changes": {"margin": 0.1, "all methods": {"on_each_atom's_sign": {"agree": 3, "disagree": 0}, "on_each_pair's_order": {"agree": 3, "disagree": 0}}, "r²SCAN against HSE06": {"on_each_atom's_sign": {"agree": 3, "disagree": 0}, "on_each_pair's_order": {"agree": 3, "disagree": 0}, "mean_difference": 0.0367, "mean_absolute_difference_as_percent_of_the_mean_size": 4.0, "mean_absolute_difference_in_changes_between_atoms_as_percent_of_their_mean_size": 4.1}, "PBEsol against HSE06": {"on_each_atom's_sign": {"agree": 3, "disagree": 0}, "on_each_pair's_order": {"agree": 3, "disagree": 0}, "mean_difference": 0.123, "mean_absolute_difference_as_percent_of_the_mean_size": 13.5, "mean_absolute_difference_in_changes_between_atoms_as_percent_of_their_mean_size": 8.2}}, "median minutes for one hole on 32 CPUs, with each functional starting from the last one's orbitals": {"PBEsol": 3.3, "r²SCAN": 4.6, "HSE06": 26.2}, "run_times": ["single points of the ground state in VASP, in PBEsol, then r²SCAN, then HSE06, 2 runs (208 atoms): 1,834 to 3,078 s each on 32 vCPUs (AMD EPYC).", "single points with a core hole in VASP, in PBEsol, then r²SCAN, then HSE06, 14 runs (208 atoms): 1,436 to 2,997 s each on 32 vCPUs (AMD EPYC, Intel Xeon)."]}